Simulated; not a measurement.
{"material": "amorphous Ta₀.₈Dy₀.₂O₁.₉₇N₀.₂₂ on 4H-SiC", "family": "amorphous insulators on GaN and silicon carbide", "design": {"channel": "4H-SiC", "host": "Ta", "guest": "Dy", "share": 0.2, "nitrogen": 0.1}, "what": "one periodic stack of amorphous Ta₀.₈Dy₀.₂O₁.₉₇N₀.₂₂ and 4H-SiC(0001), with two interfaces", "formula": "Dy6Ta24C120H24N8O69Si120", "method": "Quenched from the melt with the learned potential PET-MAD, and partly relaxed in r²SCAN (our DFT code) with the channel's inner planes held. The barriers use this stack's line-up, HSE06 edges for the channel, and dielectric-dependent PBE0 edges for the vibrating glass. The channel is two mirrored halves, whose backs are capped with hydrogen and face each other across a gap.", "check_against_measurements": {"summary": "Barriers for holes were compared with 18 photoemission values from three groups, mostly of simple oxides on GaN. A change of insulator within one group's values was 0.63 eV off, against 1.03 eV for predicting no change, but among the metal oxides alone it was hardly better than predicting no change. Barriers for electrons failed the same check (1.6 eV off, no better than no change), and oxynitrides, the interface's own dipole and the other properties are unchecked.", "properties": {"barrier for holes": {"bar": "missed, with an error in a change of 0.63 eV, where 0.5 was allowed and predicting no change gives 1.03", "least_change_taken_as_resolved": "0.65 eV"}}, "failed": {"barrier for electrons": "an error in a change of 1.63 eV, against a bar of 0.50 and 1.60 for predicting no change"}}, "known_limit": "Against 12 measured cases on GaN and SiC, ten of this method's conduction edges were within about 0.8 eV, as often high as low. MgO's was about 3 eV too low, and that of an oxide of Al and Ti 1.5 eV too high. So a change in the barrier for electrons between insulators was no better than predicting none. Where our DFT code holds a lanthanide's 4f shell in the core, it uses pslibrary's PAW files with an added f projector. That projector was set by agreement with VASP, so a repeat in VASP isn't wholly independent.", "caveats": ["The learned potential treated Dy as Y. DFT has Dy with its 4f shell in the core, so the edges leave out any 4f levels.", "By our own rule, a cell is partly crystallised if its cations' strongest Bragg peak is over half a perfect crystal's. Glassy ones have 0.15 to 0.4 of it, and some lie between.", "The hybrid's gaps of these glasses can miss those of real films by about 2 eV either way. Silica's is 9.9 eV against a measured 8.9 (Afanas'ev and Stesmans, 2000), and MgO's barriers on GaN are 2.3 eV for holes and 0.1 for electrons, against a measured 1.2 and 2.8 (Supardan and colleagues, 2019)."], "quench_ps": 13.8, "partly_crystallised": false, "strongest_bragg_peak_of_the_cations": 0.252, "barriers_ev": {"electrons": -0.064, "holes": 1.855}, "r2scan_gap_at_one_k_point_ev": 1.998, "largest_force_left_ev_angstrom": 0.272, "structure_from_learned_potential": {"lattice_angstrom": [[9.228, 5.328, 0.0], [-9.228, 5.328, 0.0], [0.0, 0.0, 45.972]], "sites_fractional": [["Si", 0.0003, 0.5013, 0.5957], ["Si", 0.1705, 0.8432, 0.5973], ["Si", 0.9987, 0.0025, 0.5965], ["Si", 0.1661, 0.3367, 0.5958], ["Si", 0.3319, 0.6711, 0.5945], ["Si", 0.3351, 0.1678, 0.5961], ["Si", 0.4991, 0.5019, 0.5957], ["Si", 0.6636, 0.8336, 0.5961], ["Si", 0.4999, 0.0029, 0.5954], ["Si", 0.6715, 0.3413, 0.5971], ["Si", 0.8402, 0.6704, 0.597], ["Si", 0.8331, 0.1685, 0.595], ["C", 0.1655, 0.6713, 0.5831], ["C", 0.3348, 0.0027, 0.5814], ["C", 0.1675, 0.1699, 0.583], ["C", 0.3334, 0.5029, 0.5822], ["C", 0.5004, 0.8361, 0.5818], ["C", 0.5025, 0.3373, 0.5833], ["C", 0.6695, 0.6685, 0.5837], ["C", 0.8302, 0.0001, 0.5827], ["C", 0.6674, 0.1717, 0.5831], ["C", 0.8358, 0.504, 0.5821], ["C", 0.0018, 0.837, 0.5827], ["C", 0.0, 0.3351, 0.5817], ["Si", 0.1661, 0.6678, 0.5416], ["Si", 0.3331, 0.0, 0.5411], ["Si", 0.1667, 0.167, 0.5417], ["Si", 0.3331, 0.5001, 0.5412], ["Si", 0.5002, 0.834, 0.541], ["Si", 0.5006, 0.334, 0.5417], ["Si", 0.6676, 0.667, 0.5418], ["Si", 0.8325, 0.9997, 0.5414], ["Si", 0.6667, 0.1679, 0.5416], ["Si", 0.8337, 0.5008, 0.5413], ["Si", 0.0005, 0.8337, 0.5417], ["Si", 1.0, 0.3336, 0.541], ["C", 0.1667, 0.5, 0.5278], ["C", 0.3333, 0.8333, 0.5278], ["C", 0.1667, 1.0, 0.5278], ["C", 0.3333, 0.3333, 0.5278], ["C", 0.5, 0.6667, 0.5278], ["C", 0.5, 0.1667, 0.5278], ["C", 0.6667, 0.5, 0.5278], ["C", 0.8333, 0.8333, 0.5278], ["C", 0.6667, 1.0, 0.5278], ["C", 0.8333, 0.3333, 0.5278], ["C", 0.0, 0.6667, 0.5278], ["C", 0.0, 0.1667, 0.5278], ["Si", 0.1667, 0.5, 0.4866], ["Si", 0.3333, 0.8333, 0.4866], ["Si", 0.1667, 1.0, 0.4866], ["Si", 0.3333, 0.3333, 0.4866], ["Si", 0.5, 0.6667, 0.4866], ["Si", 0.5, 0.1667, 0.4866], ["Si", 0.6667, 0.5, 0.4866], ["Si", 0.8333, 0.8333, 0.4866], ["Si", 0.6667, 1.0, 0.4866], ["Si", 0.8333, 0.3333, 0.4866], ["Si", 0.0, 0.6667, 0.4866], ["Si", 0.0, 0.1667, 0.4866], ["C", 0.1667, 0.6667, 0.4728], ["C", 0.3333, 0.0, 0.4728], ["C", 0.1667, 0.1667, 0.4728], ["C", 0.3333, 0.5, 0.4728], ["C", 0.5, 0.8333, 0.4728], ["C", 0.5, 0.3333, 0.4728], ["C", 0.6667, 0.6667, 0.4728], ["C", 0.8333, 0.0, 0.4728], ["C", 0.6667, 0.1667, 0.4728], ["C", 0.8333, 0.5, 0.4728], ["C", 0.0, 0.8333, 0.4728], ["C", 0.0, 0.3333, 0.4728], ["Si", 0.1667, 0.6667, 0.4318], ["Si", 0.3333, 0.0, 0.4318], ["Si", 0.1667, 0.1667, 0.4318], ["Si", 0.3333, 0.5, 0.4318], ["Si", 0.5, 0.8333, 0.4318], ["Si", 0.5, 0.3333, 0.4318], ["Si", 0.6667, 0.6667, 0.4318], ["Si", 0.8333, 0.0, 0.4318], ["Si", 0.6667, 0.1667, 0.4318], ["Si", 0.8333, 0.5, 0.4318], ["Si", 0.0, 0.8333, 0.4318], ["Si", 0.0, 0.3333, 0.4318], ["C", 1.0, 0.5, 0.4182], ["C", 0.1667, 0.8333, 0.4182], ["C", 0.0, 0.0, 0.4182], ["C", 0.1667, 0.3333, 0.4182], ["C", 0.3333, 0.6667, 0.4182], ["C", 0.3333, 0.1667, 0.4182], ["C", 0.5, 0.5, 0.4182], ["C", 0.6667, 0.8333, 0.4182], ["C", 0.5, 1.0, 0.4182], ["C", 0.6667, 0.3333, 0.4182], ["C", 0.8333, 0.6667, 0.4182], ["C", 0.8333, 0.1667, 0.4182], ["Si", 1.0, 0.5, 0.377], ["Si", 0.1667, 0.8333, 0.377], ["Si", 0.0, 0.0, 0.377], ["Si", 0.1667, 0.3333, 0.377], ["Si", 0.3333, 0.6667, 0.377], ["Si", 0.3333, 0.1667, 0.377], ["Si", 0.5, 0.5, 0.377], ["Si", 0.6667, 0.8333, 0.377], ["Si", 0.5, 1.0, 0.377], ["Si", 0.6667, 0.3333, 0.377], ["Si", 0.8333, 0.6667, 0.377], ["Si", 0.8333, 0.1667, 0.377], ["C", 0.1667, 0.6667, 0.3633], ["C", 0.3333, 0.0, 0.3633], ["C", 0.1667, 0.1667, 0.3633], ["C", 0.3333, 0.5, 0.3633], ["C", 0.5, 0.8333, 0.3633], ["C", 0.5, 0.3333, 0.3633], ["C", 0.6667, 0.6667, 0.3633], ["C", 0.8333, 0.0, 0.3633], ["C", 0.6667, 0.1667, 0.3633], ["C", 0.8333, 0.5, 0.3633], ["C", 0.0, 0.8333, 0.3633], ["C", 0.0, 0.3333, 0.3633], ["H", 0.1667, 0.6667, 0.34], ["H", 0.3333, 0.0, 0.34], ["H", 0.1667, 0.1667, 0.34], ["H", 0.3333, 0.5, 0.34], ["H", 0.5, 0.8333, 0.34], ["H", 0.5, 0.3333, 0.34], ["H", 0.6667, 0.6667, 0.34], ["H", 0.8333, 0.0, 0.34], ["H", 0.6667, 0.1667, 0.34], ["H", 0.8333, 0.5, 0.34], ["H", 0.0, 0.8333, 0.34], ["H", 0.0, 0.3333, 0.34], ["Si", 0.9966, 0.5034, 0.9992], ["Si", 0.1645, 0.8352, 0.9993], ["Si", 0.0027, 0.0059, 1.0], ["Si", 0.1721, 0.342, 0.9983], ["Si", 0.3341, 0.6699, 0.0017], ["Si", 0.3369, 0.1711, 0.9986], ["Si", 0.4995, 0.5023, 0.0004], ["Si", 0.6685, 0.8328, 0.0014], ["Si", 0.4991, 0.9998, 0.9986], ["Si", 0.6673, 0.34, 0.9985], ["Si", 0.8352, 0.6714, 0.0002], ["Si", 0.8271, 0.1611, 0.9983], ["C", 0.1649, 0.6678, 0.0134], ["C", 0.3345, 0.0023, 0.0125], ["C", 0.1712, 0.1737, 0.0126], ["C", 0.3346, 0.5034, 0.0144], ["C", 0.5018, 0.837, 0.014], ["C", 0.5005, 0.336, 0.0136], ["C", 0.6664, 0.6665, 0.0141], ["C", 0.8333, 0.002, 0.014], ["C", 0.6651, 0.1687, 0.0119], ["C", 0.8329, 0.5031, 0.0139], ["C", 0.0007, 0.8374, 0.0141], ["C", 0.9975, 0.3326, 0.0112], ["Si", 0.1658, 0.6667, 0.0546], ["Si", 0.3338, 0.0006, 0.0541], ["Si", 0.168, 0.1683, 0.0541], ["Si", 0.3334, 0.4999, 0.055], ["Si", 0.5004, 0.8345, 0.0549], ["Si", 0.5, 0.3336, 0.0545], ["Si", 0.6666, 0.6663, 0.0549], ["Si", 0.8334, 0.0007, 0.0548], ["Si", 0.6663, 0.167, 0.0539], ["Si", 0.8332, 0.5004, 0.0546], ["Si", 0.0002, 0.834, 0.0547], ["Si", 0.9993, 0.3327, 0.0537], ["C", 0.1667, 0.5, 0.0683], ["C", 0.3333, 0.8333, 0.0683], ["C", 0.1667, 1.0, 0.0683], ["C", 0.3333, 0.3333, 0.0683], ["C", 0.5, 0.6667, 0.0683], ["C", 0.5, 0.1667, 0.0683], ["C", 0.6667, 0.5, 0.0683], ["C", 0.8333, 0.8333, 0.0683], ["C", 0.6667, 1.0, 0.0683], ["C", 0.8333, 0.3333, 0.0683], ["C", 0.0, 0.6667, 0.0683], ["C", 0.0, 0.1667, 0.0683], ["Si", 0.1667, 0.5, 0.1095], ["Si", 0.3333, 0.8333, 0.1095], ["Si", 0.1667, 1.0, 0.1095], ["Si", 0.3333, 0.3333, 0.1095], ["Si", 0.5, 0.6667, 0.1095], ["Si", 0.5, 0.1667, 0.1095], ["Si", 0.6667, 0.5, 0.1095], ["Si", 0.8333, 0.8333, 0.1095], ["Si", 0.6667, 1.0, 0.1095], ["Si", 0.8333, 0.3333, 0.1095], ["Si", 0.0, 0.6667, 0.1095], ["Si", 0.0, 0.1667, 0.1095], ["C", 0.1667, 0.6667, 0.1233], ["C", 0.3333, 0.0, 0.1233], ["C", 0.1667, 0.1667, 0.1233], ["C", 0.3333, 0.5, 0.1233], ["C", 0.5, 0.8333, 0.1233], ["C", 0.5, 0.3333, 0.1233], ["C", 0.6667, 0.6667, 0.1233], ["C", 0.8333, 0.0, 0.1233], ["C", 0.6667, 0.1667, 0.1233], ["C", 0.8333, 0.5, 0.1233], ["C", 0.0, 0.8333, 0.1233], ["C", 0.0, 0.3333, 0.1233], ["Si", 0.1667, 0.6667, 0.1643], ["Si", 0.3333, 0.0, 0.1643], ["Si", 0.1667, 0.1667, 0.1643], ["Si", 0.3333, 0.5, 0.1643], ["Si", 0.5, 0.8333, 0.1643], ["Si", 0.5, 0.3333, 0.1643], ["Si", 0.6667, 0.6667, 0.1643], ["Si", 0.8333, 0.0, 0.1643], ["Si", 0.6667, 0.1667, 0.1643], ["Si", 0.8333, 0.5, 0.1643], ["Si", 0.0, 0.8333, 0.1643], ["Si", 0.0, 0.3333, 0.1643], ["C", 1.0, 0.5, 0.1779], ["C", 0.1667, 0.8333, 0.1779], ["C", 0.0, 0.0, 0.1779], ["C", 0.1667, 0.3333, 0.1779], ["C", 0.3333, 0.6667, 0.1779], ["C", 0.3333, 0.1667, 0.1779], ["C", 0.5, 0.5, 0.1779], ["C", 0.6667, 0.8333, 0.1779], ["C", 0.5, 1.0, 0.1779], ["C", 0.6667, 0.3333, 0.1779], ["C", 0.8333, 0.6667, 0.1779], ["C", 0.8333, 0.1667, 0.1779], ["Si", 1.0, 0.5, 0.2191], ["Si", 0.1667, 0.8333, 0.2191], ["Si", 0.0, 0.0, 0.2191], ["Si", 0.1667, 0.3333, 0.2191], ["Si", 0.3333, 0.6667, 0.2191], ["Si", 0.3333, 0.1667, 0.2191], ["Si", 0.5, 0.5, 0.2191], ["Si", 0.6667, 0.8333, 0.2191], ["Si", 0.5, 1.0, 0.2191], ["Si", 0.6667, 0.3333, 0.2191], ["Si", 0.8333, 0.6667, 0.2191], ["Si", 0.8333, 0.1667, 0.2191], ["C", 0.1667, 0.6667, 0.2328], ["C", 0.3333, 0.0, 0.2328], ["C", 0.1667, 0.1667, 0.2328], ["C", 0.3333, 0.5, 0.2328], ["C", 0.5, 0.8333, 0.2328], ["C", 0.5, 0.3333, 0.2328], ["C", 0.6667, 0.6667, 0.2328], ["C", 0.8333, 0.0, 0.2328], ["C", 0.6667, 0.1667, 0.2328], ["C", 0.8333, 0.5, 0.2328], ["C", 0.0, 0.8333, 0.2328], ["C", 0.0, 0.3333, 0.2328], ["H", 0.1667, 0.6667, 0.2561], ["H", 0.3333, 0.0, 0.2561], ["H", 0.1667, 0.1667, 0.2561], ["H", 0.3333, 0.5, 0.2561], ["H", 0.5, 0.8333, 0.2561], ["H", 0.5, 0.3333, 0.2561], ["H", 0.6667, 0.6667, 0.2561], ["H", 0.8333, 0.0, 0.2561], ["H", 0.6667, 0.1667, 0.2561], ["H", 0.8333, 0.5, 0.2561], ["H", 0.0, 0.8333, 0.2561], ["H", 0.0, 0.3333, 0.2561], ["O", 0.6622, 0.8884, 0.8553], ["O", 0.771, 0.8936, 0.7995], ["Ta", 0.8419, 0.5021, 0.66], ["O", 0.1857, 0.3735, 0.9628], ["Ta", 0.3728, 0.2066, 0.7053], ["O", 0.4758, 0.2414, 0.7971], ["O", 0.4535, 0.1991, 0.9067], ["O", 0.3742, 0.7223, 0.7324], ["O", 0.5567, 0.681, 0.69], ["O", 0.1101, 0.6538, 0.7398], ["O", 0.491, 0.7601, 0.9147], ["Ta", 0.3744, 0.5358, 0.7188], ["O", 0.9625, 0.7068, 0.9139], ["N", 0.2035, 0.4257, 0.7404], ["Ta", 0.4937, 0.1256, 0.8692], ["O", 0.5073, 0.1914, 0.6798], ["O", 0.9911, 0.4873, 0.6314], ["O", 0.1887, 0.6109, 0.791], ["O", 0.8592, 0.6667, 0.6332], ["Ta", 0.3211, 0.7631, 0.7697], ["O", 0.0035, 0.0167, 0.9655], ["O", 0.027, 0.6665, 0.6789], ["Ta", 0.3451, 0.1181, 0.7709], ["O", 0.9888, 0.111, 0.7499], ["O", 0.5456, 0.5871, 0.7407], ["O", 0.3475, 0.1607, 0.6306], ["Ta", 0.989, 0.2951, 0.6564], ["O", 1.0, 0.814, 0.8247], ["O", 0.2787, 0.574, 0.6829], ["Ta", 0.4546, 0.3818, 0.8235], ["N", 0.0027, 0.1812, 0.6855], ["Dy", 0.8073, 0.698, 0.7972], ["Ta", 0.1093, 0.0036, 0.8332], ["Ta", 0.6646, 0.9682, 0.8138], ["O", 0.8889, 0.3731, 0.6791], ["O", 0.1925, 0.5175, 0.9153], ["Ta", 0.1966, 0.6891, 0.6993], ["O", 0.1271, 0.0253, 0.9115], ["Ta", 0.6456, 0.949, 0.9404], ["Ta", 0.0005, 0.4954, 0.7695], ["O", 0.2651, 0.1967, 0.7442], ["Ta", 0.4685, 0.8256, 0.874], ["O", 0.5508, 0.295, 0.8492], ["O", 0.3226, 0.3516, 0.8516], ["Dy", 0.9892, 0.3334, 0.9348], ["O", 0.3552, 0.1804, 0.9627], ["O", 0.8969, 0.5438, 0.7921], ["O", 0.4936, 0.001, 0.6308], ["Ta", 0.4771, 0.6579, 0.6526], ["Dy", 0.2838, 0.9825, 0.9309], ["O", 0.8133, 0.1416, 0.8332], ["O", 0.3813, 0.928, 0.8927], ["Ta", 0.517, 0.3569, 0.9369], ["O", 0.7823, 0.9711, 0.9095], ["O", 0.8415, 0.1722, 0.631], ["O", 0.3207, 0.3767, 0.793], ["O", 0.2797, 0.0633, 0.8547], ["O", 0.9954, 0.2356, 0.8921], ["O", 0.343, 0.671, 0.9664], ["Ta", 0.8903, 0.0538, 0.7149], ["O", 0.6976, 0.3713, 0.6326], ["O", 0.3818, 0.3855, 0.6964], ["O", 0.6662, 0.5072, 0.9154], ["O", 0.3692, 0.4031, 0.9164], ["O", 0.9793, 0.5024, 0.9636], ["O", 0.1659, 0.0916, 0.7958], ["Ta", 0.3666, 0.0243, 0.6581], ["O", 0.1535, 0.3449, 0.6315], ["O", 0.2821, 0.9172, 0.7742], ["O", 0.4978, 0.9856, 0.8416], ["O", 0.4903, 0.5136, 0.6322], ["Dy", 0.0124, 0.8802, 0.6646], ["O", 0.5046, 0.9881, 0.9616], ["O", 0.6062, 0.5651, 0.8195], ["O", 0.6702, 0.104, 0.7819], ["Dy", 0.2039, 0.2263, 0.8889], ["O", 0.4866, 0.4975, 0.9642], ["Ta", 0.7242, 0.6707, 0.7172], ["O", 0.8643, 0.4023, 0.9116], ["O", 0.3362, 0.6754, 0.6302], ["O", 0.9865, 0.9963, 0.6311], ["N", 0.6772, 0.8355, 0.9639], ["O", 0.826, 0.6847, 0.7497], ["Ta", 0.8294, 0.0957, 0.8725], ["O", 0.833, 0.3647, 0.744], ["O", 0.0128, 0.3322, 0.7855], ["O", 0.717, 0.0686, 0.72], ["Ta", 0.1506, 0.2865, 0.7695], ["O", 0.7387, 0.5431, 0.6898], ["N", 0.3253, 0.8666, 0.6864], ["Ta", 0.674, 0.1784, 0.7459], ["O", 0.8054, 0.1391, 0.9615], ["O", 0.6334, 0.809, 0.6322], ["Dy", 0.9157, 0.8701, 0.931], ["O", 0.8389, 0.6776, 0.9649], ["O", 0.486, 0.827, 0.7915], ["Ta", 0.8475, 0.5363, 0.9334], ["O", 0.9966, 0.0555, 0.8554], ["N", 0.6631, 0.3599, 0.9616], ["O", 0.1829, 0.8699, 0.6327], ["N", 0.2252, 0.0562, 0.6853], ["O", 0.6741, 0.1287, 0.8845], ["N", 0.8499, 0.8654, 0.7027], ["Ta", 0.3507, 0.5578, 0.9351], ["O", 0.3445, 0.6716, 0.8562], ["O", 0.1633, 0.8384, 0.9645], ["N", 0.4858, 0.1577, 0.7388]]}, "structure_after_r2scan": {"lattice_angstrom": [[9.228, 5.328, 0.0], [-9.228, 5.328, 0.0], [0.0, 0.0, 45.972]], "sites_fractional": [["Si", 1.0, 0.4977, 0.5956], ["Si", 0.1698, 0.8391, 0.597], ["Si", 0.9986, 0.9991, 0.5967], ["Si", 0.1657, 0.3325, 0.5959], ["Si", 0.3312, 0.6674, 0.5947], ["Si", 0.3355, 0.1639, 0.5967], ["Si", 0.4984, 0.4991, 0.5956], ["Si", 0.6638, 0.8311, 0.5962], ["Si", 0.4997, 0.9993, 0.5954], ["Si", 0.6706, 0.3374, 0.5971], ["Si", 0.8395, 0.6664, 0.5971], ["Si", 0.8327, 0.1652, 0.595], ["C", 0.1652, 0.668, 0.5832], ["C", 0.3347, 0.9997, 0.5815], ["C", 0.168, 0.1666, 0.5834], ["C", 0.3325, 0.4997, 0.5823], ["C", 0.5001, 0.8328, 0.5819], ["C", 0.5017, 0.3343, 0.5836], ["C", 0.6693, 0.6659, 0.5839], ["C", 0.8304, 0.9976, 0.5828], ["C", 0.667, 0.1685, 0.5832], ["C", 0.8351, 0.5005, 0.5822], ["C", 0.0011, 0.8337, 0.5828], ["C", 0.9998, 0.3319, 0.5818], ["Si", 0.1661, 0.6673, 0.5416], ["Si", 0.333, 0.9996, 0.5412], ["Si", 0.1669, 0.1664, 0.5419], ["Si", 0.3329, 0.4994, 0.5412], ["Si", 0.5001, 0.8334, 0.5411], ["Si", 0.5004, 0.3334, 0.5418], ["Si", 0.6676, 0.6666, 0.5418], ["Si", 0.8324, 0.9991, 0.5415], ["Si", 0.6666, 0.1674, 0.5416], ["Si", 0.8336, 0.5002, 0.5413], ["Si", 0.0004, 0.8332, 0.5417], ["Si", 0.9999, 0.333, 0.5411], ["C", 0.1667, 0.5, 0.5278], ["C", 0.3333, 0.8333, 0.5278], ["C", 0.1667, 1.0, 0.5278], ["C", 0.3333, 0.3333, 0.5278], ["C", 0.5, 0.6667, 0.5278], ["C", 0.5, 0.1667, 0.5278], ["C", 0.6667, 0.5, 0.5278], ["C", 0.8333, 0.8333, 0.5278], ["C", 0.6667, 1.0, 0.5278], ["C", 0.8333, 0.3333, 0.5278], ["C", 0.0, 0.6667, 0.5278], ["C", 0.0, 0.1667, 0.5278], ["Si", 0.1667, 0.5, 0.4866], ["Si", 0.3333, 0.8333, 0.4866], ["Si", 0.1667, 1.0, 0.4866], ["Si", 0.3333, 0.3333, 0.4866], ["Si", 0.5, 0.6667, 0.4866], ["Si", 0.5, 0.1667, 0.4866], ["Si", 0.6667, 0.5, 0.4866], ["Si", 0.8333, 0.8333, 0.4866], ["Si", 0.6667, 1.0, 0.4866], ["Si", 0.8333, 0.3333, 0.4866], ["Si", 0.0, 0.6667, 0.4866], ["Si", 0.0, 0.1667, 0.4866], ["C", 0.1667, 0.6667, 0.4728], ["C", 0.3333, 0.0, 0.4728], ["C", 0.1667, 0.1667, 0.4728], ["C", 0.3333, 0.5, 0.4728], ["C", 0.5, 0.8333, 0.4728], ["C", 0.5, 0.3333, 0.4728], ["C", 0.6667, 0.6667, 0.4728], ["C", 0.8333, 0.0, 0.4728], ["C", 0.6667, 0.1667, 0.4728], ["C", 0.8333, 0.5, 0.4728], ["C", 0.0, 0.8333, 0.4728], ["C", 0.0, 0.3333, 0.4728], ["Si", 0.1667, 0.6667, 0.4318], ["Si", 0.3333, 0.0, 0.4318], ["Si", 0.1667, 0.1667, 0.4318], ["Si", 0.3333, 0.5, 0.4318], ["Si", 0.5, 0.8333, 0.4318], ["Si", 0.5, 0.3333, 0.4318], ["Si", 0.6667, 0.6667, 0.4318], ["Si", 0.8333, 0.0, 0.4318], ["Si", 0.6667, 0.1667, 0.4318], ["Si", 0.8333, 0.5, 0.4318], ["Si", 0.0, 0.8333, 0.4318], ["Si", 0.0, 0.3333, 0.4318], ["C", 1.0, 0.5, 0.4182], ["C", 0.1667, 0.8333, 0.4182], ["C", 0.0, 0.0, 0.4182], ["C", 0.1667, 0.3333, 0.4182], ["C", 0.3333, 0.6667, 0.4182], ["C", 0.3333, 0.1667, 0.4182], ["C", 0.5, 0.5, 0.4182], ["C", 0.6667, 0.8333, 0.4182], ["C", 0.5, 1.0, 0.4182], ["C", 0.6667, 0.3333, 0.4182], ["C", 0.8333, 0.6667, 0.4182], ["C", 0.8333, 0.1667, 0.4182], ["Si", 1.0, 0.5, 0.377], ["Si", 0.1667, 0.8333, 0.377], ["Si", 0.0, 0.0, 0.377], ["Si", 0.1667, 0.3333, 0.377], ["Si", 0.3333, 0.6667, 0.377], ["Si", 0.3333, 0.1667, 0.377], ["Si", 0.5, 0.5, 0.377], ["Si", 0.6667, 0.8333, 0.377], ["Si", 0.5, 1.0, 0.377], ["Si", 0.6667, 0.3333, 0.377], ["Si", 0.8333, 0.6667, 0.377], ["Si", 0.8333, 0.1667, 0.377], ["C", 0.1667, 0.6667, 0.3633], ["C", 0.3333, 0.0, 0.3633], ["C", 0.1667, 0.1667, 0.3633], ["C", 0.3333, 0.5, 0.3633], ["C", 0.5, 0.8333, 0.3633], ["C", 0.5, 0.3333, 0.3633], ["C", 0.6667, 0.6667, 0.3633], ["C", 0.8333, 0.0, 0.3633], ["C", 0.6667, 0.1667, 0.3633], ["C", 0.8333, 0.5, 0.3633], ["C", 0.0, 0.8333, 0.3633], ["C", 0.0, 0.3333, 0.3633], ["H", 0.1667, 0.6667, 0.34], ["H", 0.3333, 0.0, 0.34], ["H", 0.1667, 0.1667, 0.34], ["H", 0.3333, 0.5, 0.34], ["H", 0.5, 0.8333, 0.34], ["H", 0.5, 0.3333, 0.34], ["H", 0.6667, 0.6667, 0.34], ["H", 0.8333, 0.0, 0.34], ["H", 0.6667, 0.1667, 0.34], ["H", 0.8333, 0.5, 0.34], ["H", 0.0, 0.8333, 0.34], ["H", 0.0, 0.3333, 0.34], ["Si", 0.9956, 0.5002, 0.9994], ["Si", 0.1624, 0.8321, 0.9997], ["Si", 0.0015, 0.0033, 0.0002], ["Si", 0.1708, 0.3386, 0.9989], ["Si", 0.3332, 0.6665, 0.0017], ["Si", 0.3356, 0.1674, 0.999], ["Si", 0.4982, 0.4987, 0.0007], ["Si", 0.6677, 0.8301, 0.0022], ["Si", 0.4981, 0.9963, 0.999], ["Si", 0.6665, 0.337, 0.9991], ["Si", 0.8341, 0.6683, 0.0004], ["Si", 0.8263, 0.1585, 0.9988], ["C", 0.1643, 0.6651, 0.0132], ["C", 0.3333, 0.9991, 0.0126], ["C", 0.1702, 0.1708, 0.0127], ["C", 0.3337, 0.5007, 0.0145], ["C", 0.5004, 0.8336, 0.0141], ["C", 0.4993, 0.3331, 0.0137], ["C", 0.6654, 0.6634, 0.0141], ["C", 0.8328, 0.9999, 0.0143], ["C", 0.6643, 0.166, 0.0121], ["C", 0.8327, 0.5008, 0.014], ["C", 0.9991, 0.835, 0.0142], ["C", 0.9967, 0.3302, 0.0112], ["Si", 0.1656, 0.6661, 0.0545], ["Si", 0.3336, 0.0, 0.0542], ["Si", 0.1679, 0.1678, 0.0542], ["Si", 0.3333, 0.4995, 0.0551], ["Si", 0.5, 0.8337, 0.055], ["Si", 0.4997, 0.3331, 0.0546], ["Si", 0.6664, 0.6657, 0.055], ["Si", 0.8333, 0.0003, 0.0549], ["Si", 0.6661, 0.1665, 0.0541], ["Si", 0.8332, 0.5002, 0.0547], ["Si", 0.9998, 0.8335, 0.0547], ["Si", 0.999, 0.3321, 0.0538], ["C", 0.1667, 0.5, 0.0683], ["C", 0.3333, 0.8333, 0.0683], ["C", 0.1667, 1.0, 0.0683], ["C", 0.3333, 0.3333, 0.0683], ["C", 0.5, 0.6667, 0.0683], ["C", 0.5, 0.1667, 0.0683], ["C", 0.6667, 0.5, 0.0683], ["C", 0.8333, 0.8333, 0.0683], ["C", 0.6667, 1.0, 0.0683], ["C", 0.8333, 0.3333, 0.0683], ["C", 0.0, 0.6667, 0.0683], ["C", 0.0, 0.1667, 0.0683], ["Si", 0.1667, 0.5, 0.1095], ["Si", 0.3333, 0.8333, 0.1095], ["Si", 0.1667, 1.0, 0.1095], ["Si", 0.3333, 0.3333, 0.1095], ["Si", 0.5, 0.6667, 0.1095], ["Si", 0.5, 0.1667, 0.1095], ["Si", 0.6667, 0.5, 0.1095], ["Si", 0.8333, 0.8333, 0.1095], ["Si", 0.6667, 1.0, 0.1095], ["Si", 0.8333, 0.3333, 0.1095], ["Si", 0.0, 0.6667, 0.1095], ["Si", 0.0, 0.1667, 0.1095], ["C", 0.1667, 0.6667, 0.1233], ["C", 0.3333, 0.0, 0.1233], ["C", 0.1667, 0.1667, 0.1233], ["C", 0.3333, 0.5, 0.1233], ["C", 0.5, 0.8333, 0.1233], ["C", 0.5, 0.3333, 0.1233], ["C", 0.6667, 0.6667, 0.1233], ["C", 0.8333, 0.0, 0.1233], ["C", 0.6667, 0.1667, 0.1233], ["C", 0.8333, 0.5, 0.1233], ["C", 0.0, 0.8333, 0.1233], ["C", 0.0, 0.3333, 0.1233], ["Si", 0.1667, 0.6667, 0.1643], ["Si", 0.3333, 0.0, 0.1643], ["Si", 0.1667, 0.1667, 0.1643], ["Si", 0.3333, 0.5, 0.1643], ["Si", 0.5, 0.8333, 0.1643], ["Si", 0.5, 0.3333, 0.1643], ["Si", 0.6667, 0.6667, 0.1643], ["Si", 0.8333, 0.0, 0.1643], ["Si", 0.6667, 0.1667, 0.1643], ["Si", 0.8333, 0.5, 0.1643], ["Si", 0.0, 0.8333, 0.1643], ["Si", 0.0, 0.3333, 0.1643], ["C", 1.0, 0.5, 0.1779], ["C", 0.1667, 0.8333, 0.1779], ["C", 0.0, 0.0, 0.1779], ["C", 0.1667, 0.3333, 0.1779], ["C", 0.3333, 0.6667, 0.1779], ["C", 0.3333, 0.1667, 0.1779], ["C", 0.5, 0.5, 0.1779], ["C", 0.6667, 0.8333, 0.1779], ["C", 0.5, 1.0, 0.1779], ["C", 0.6667, 0.3333, 0.1779], ["C", 0.8333, 0.6667, 0.1779], ["C", 0.8333, 0.1667, 0.1779], ["Si", 1.0, 0.5, 0.2191], ["Si", 0.1667, 0.8333, 0.2191], ["Si", 0.0, 0.0, 0.2191], ["Si", 0.1667, 0.3333, 0.2191], ["Si", 0.3333, 0.6667, 0.2191], ["Si", 0.3333, 0.1667, 0.2191], ["Si", 0.5, 0.5, 0.2191], ["Si", 0.6667, 0.8333, 0.2191], ["Si", 0.5, 1.0, 0.2191], ["Si", 0.6667, 0.3333, 0.2191], ["Si", 0.8333, 0.6667, 0.2191], ["Si", 0.8333, 0.1667, 0.2191], ["C", 0.1667, 0.6667, 0.2328], ["C", 0.3333, 0.0, 0.2328], ["C", 0.1667, 0.1667, 0.2328], ["C", 0.3333, 0.5, 0.2328], ["C", 0.5, 0.8333, 0.2328], ["C", 0.5, 0.3333, 0.2328], ["C", 0.6667, 0.6667, 0.2328], ["C", 0.8333, 0.0, 0.2328], ["C", 0.6667, 0.1667, 0.2328], ["C", 0.8333, 0.5, 0.2328], ["C", 0.0, 0.8333, 0.2328], ["C", 0.0, 0.3333, 0.2328], ["H", 0.1667, 0.6667, 0.2561], ["H", 0.3333, 0.0, 0.2561], ["H", 0.1667, 0.1667, 0.2561], ["H", 0.3333, 0.5, 0.2561], ["H", 0.5, 0.8333, 0.2561], ["H", 0.5, 0.3333, 0.2561], ["H", 0.6667, 0.6667, 0.2561], ["H", 0.8333, 0.0, 0.2561], ["H", 0.6667, 0.1667, 0.2561], ["H", 0.8333, 0.5, 0.2561], ["H", 0.0, 0.8333, 0.2561], ["H", 0.0, 0.3333, 0.2561], ["O", 0.6587, 0.8641, 0.8565], ["O", 0.7631, 0.862, 0.8016], ["Ta", 0.843, 0.4925, 0.6596], ["O", 0.1847, 0.3681, 0.9632], ["Ta", 0.3619, 0.1804, 0.707], ["O", 0.4738, 0.1844, 0.8021], ["O", 0.4585, 0.1853, 0.9079], ["O", 0.368, 0.6995, 0.7329], ["O", 0.5493, 0.6598, 0.6902], ["O", 0.1056, 0.627, 0.7403], ["O", 0.4908, 0.7426, 0.9153], ["Ta", 0.3703, 0.516, 0.7189], ["O", 0.9636, 0.6986, 0.9144], ["N", 0.202, 0.3995, 0.7419], ["Ta", 0.4928, 0.1022, 0.8713], ["O", 0.5013, 0.169, 0.6819], ["O", 0.9905, 0.481, 0.6314], ["O", 0.1884, 0.5904, 0.7917], ["O", 0.8581, 0.6591, 0.6333], ["Ta", 0.3167, 0.7441, 0.7702], ["O", 0.002, 0.0143, 0.9656], ["O", 0.0278, 0.657, 0.6789], ["Ta", 0.3366, 0.1016, 0.7732], ["O", 0.9713, 0.0903, 0.7494], ["O", 0.5411, 0.5691, 0.7407], ["O", 0.3501, 0.1528, 0.6313], ["Ta", 0.9884, 0.2846, 0.6563], ["O", 0.9872, 0.7778, 0.83], ["O", 0.2692, 0.551, 0.6834], ["Ta", 0.4604, 0.3404, 0.8237], ["N", 0.99, 0.1606, 0.6849], ["Dy", 0.8105, 0.6731, 0.798], ["Ta", 0.1013, 0.9697, 0.8359], ["Ta", 0.6588, 0.9411, 0.8149], ["O", 0.8917, 0.365, 0.6792], ["O", 0.1896, 0.5071, 0.9156], ["Ta", 0.195, 0.6733, 0.699], ["O", 0.1296, 0.0186, 0.9118], ["Ta", 0.6466, 0.9457, 0.941], ["Ta", 0.0041, 0.4687, 0.7698], ["O", 0.236, 0.1458, 0.7426], ["Ta", 0.4659, 0.8025, 0.8752], ["O", 0.5561, 0.2792, 0.8524], ["O", 0.3149, 0.3198, 0.8475], ["Dy", 0.9887, 0.3245, 0.935], ["O", 0.3542, 0.1735, 0.9629], ["O", 0.8986, 0.5188, 0.7915], ["O", 0.4943, 0.9932, 0.6308], ["Ta", 0.4781, 0.6555, 0.6524], ["Dy", 0.2842, 0.9736, 0.932], ["O", 0.806, 0.1161, 0.8337], ["O", 0.3842, 0.912, 0.8948], ["Ta", 0.5157, 0.3474, 0.9372], ["O", 0.7832, 0.9577, 0.91], ["O", 0.839, 0.1662, 0.6312], ["O", 0.3294, 0.2999, 0.7876], ["O", 0.2793, 0.04, 0.856], ["O", 0.9944, 0.2221, 0.8921], ["O", 0.3428, 0.6641, 0.9663], ["Ta", 0.8748, 0.0328, 0.7139], ["O", 0.6954, 0.3628, 0.6329], ["O", 0.3742, 0.3606, 0.6984], ["O", 0.664, 0.4971, 0.9155], ["O", 0.3634, 0.388, 0.9165], ["O", 0.9765, 0.4942, 0.9635], ["O", 0.1416, 0.0413, 0.7977], ["Ta", 0.365, 0.0109, 0.6581], ["O", 0.1531, 0.3372, 0.6317], ["O", 0.2789, 0.8988, 0.7736], ["O", 0.4965, 0.9627, 0.8434], ["O", 0.4887, 0.5108, 0.6322], ["Dy", 0.008, 0.8681, 0.6639], ["O", 0.5031, 0.9812, 0.962], ["O", 0.6032, 0.5249, 0.816], ["O", 0.6673, 0.0735, 0.7816], ["Dy", 0.2027, 0.2156, 0.8881], ["O", 0.4846, 0.49, 0.9643], ["Ta", 0.7196, 0.6525, 0.7173], ["O", 0.8618, 0.3919, 0.912], ["O", 0.3338, 0.6672, 0.6306], ["O", 0.9863, 0.9916, 0.6313], ["N", 0.6766, 0.8338, 0.9647], ["O", 0.8218, 0.6681, 0.7499], ["Ta", 0.8299, 0.0763, 0.8731], ["O", 0.8357, 0.3307, 0.7453], ["O", 0.0222, 0.3089, 0.7876], ["O", 0.6974, 0.0383, 0.7195], ["Ta", 0.1416, 0.2497, 0.7685], ["O", 0.7389, 0.5269, 0.6903], ["N", 0.3309, 0.8471, 0.6853], ["Ta", 0.6658, 0.1524, 0.7466], ["O", 0.8033, 0.1342, 0.9617], ["O", 0.6351, 0.8066, 0.6326], ["Dy", 0.9178, 0.863, 0.932], ["O", 0.8368, 0.6711, 0.9649], ["O", 0.4788, 0.8036, 0.7928], ["Ta", 0.8464, 0.5279, 0.9335], ["O", 0.9927, 0.0332, 0.8568], ["N", 0.6621, 0.3551, 0.9621], ["O", 0.1806, 0.8609, 0.6327], ["N", 0.2195, 0.032, 0.685], ["O", 0.6747, 0.1105, 0.8857], ["N", 0.8417, 0.8467, 0.7022], ["Ta", 0.3468, 0.5449, 0.9359], ["O", 0.3395, 0.6471, 0.8582], ["O", 0.1564, 0.8329, 0.9649], ["N", 0.4822, 0.1503, 0.7416]]}, "definitions": "The barrier for holes is the channel's valence edge less the insulator's, and that for electrons is the insulator's conduction edge less the channel's. By our own rule, the glass's valence edge passes over one filled level for every 20 anions, which in oxides usually puts it 0.2 to 0.7 eV under the highest, and with nitrogen can put it further. Its conduction edge passes over up to as many empty levels that are spread over fewer than ten atoms.", "run_times": ["r²SCAN and HSE06 on the channel's crystal in our DFT code (8 atoms): 8 s on 16 vCPUs (Intel Xeon).", "melt, quench and vibrations of the glass with PET-MAD, 6 runs (99 atoms): 1,376 to 2,006 s each on 4 vCPUs (AMD EPYC).", "r²SCAN relaxation of the glass in our DFT code, 6 runs (99 atoms): 185 to 943 s each on 16 vCPUs (Intel Xeon).", "levels of the glass in our DFT code, once with HSE06 and twice with dielectric-dependent PBE0, 6 runs (99 atoms): 320 to 649 s each on 16 vCPUs (Intel Xeon).", "melt and quench of the insulator on the channel with PET-MAD, 10 runs (275 atoms): 1,006 to 1,798 s each on 16 vCPUs (AMD EPYC).", "r²SCAN relaxation of the stack in our DFT code, 10 runs (371 atoms): 267 to 948 s each on 16 vCPUs (AMD EPYC, Intel Xeon)."]}